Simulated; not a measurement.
{"formula": "BaAl2Se4", "space_group": "Cccm", "property": "orbital make-up of the electronic states", "method": {"name": "r²SCAN+rVV10, with Löwdin's projections of the states", "program": "our DFT code", "known_error": "In our tests on 61 crystals, our DFT code and VASP agreed within 0.05 eV on a centre and 1 point on a share nine times in ten, but another choice of orbitals often changes a share by 10 to 60% of itself, and typically moves a centre by 0.1 eV, or by 0.3 for an early metal's d and 0.7 for a metal's p."}, "notes": ["Our DFT code projects the states on free atoms' orbitals, made orthogonal by Löwdin's method, and our own script averages over energy, so counts and shares are approximate.", "A shell's centre is the mean energy of the middle 80% of its filled states, over all its element's atoms, and its marks are the means around their 10% and 90% points. Its count includes its share of the bonds, so a formally empty shell has one too.", "Energies are from the valence-band top, and states are counted down to −17 eV. A shell may have gaps between its marks, so its centre is a mean and needn't be a level. Weight in a distant band can pull a mark far out, and the centre too.", "The shares of the highest filled and the lowest empty state are means over any states that are degenerate with them. Those within 0.3 eV can differ, since a flatter band nearby can outweigh that state.", "The rest of the states lies in shells that aren't named, such as most elements' outer s, or in no orbital, as between the atoms. At the lowest empty state it is so large that the named shells are a poor description. Most metals' empty p shells aren't projected on, so their neighbours' counts and shares take in part of that weight.", "The empty d shell of Ba is projected on for the shares, and not for the counts.", "The d shell of Ba is wide enough to take in part of the neighbours' states, so its weight in the filled states can be too high.", "These states are calculated without spin–orbit coupling, which would split Ba 5p and Se 4p.", "The remaining notes are on the crystal's structure and ground state.", "The gap in r²SCAN+rVV10 is typically 20 to 30% too narrow, by our tests."], "structure": {"cell": {"a": 6.192, "b": 11.353, "c": 11.385}, "sites": [["Ba", "4a", 0, 0, 0.25], ["Al", "8l", 0.0007, 0.2568, 0], ["Se", "8k", 0.25, 0.25, 0.1612], ["Se", "8l", 0.2404, 0.911, 0]], "relaxed_in": "r²SCAN+rVV10", "starting_structure": "a calculated one from the Materials Project"}, "values": {"filled_shells": {"Ba 5p": {"electrons_per_atom": 6.0, "centre_eV": -11.99, "lower_mark_eV": -12.7, "upper_mark_eV": -11.3}, "Al 3p": {"electrons_per_atom": 1.7, "centre_eV": null, "lower_mark_eV": null, "upper_mark_eV": -1.2}, "Se 4p": {"electrons_per_atom": 4.8, "centre_eV": -1.58, "lower_mark_eV": -4.0, "upper_mark_eV": -0.4}}, "shares_within_0.3_eV_of_the_valence_band_top_percent": {"Se 4p": 94, "Ba 5d": 2, "Al 3p": 1, "the rest": 3}, "shares_within_0.3_eV_of_the_conduction_band_bottom_percent": {"Ba 5d": 56, "Se 4p": 6, "Al 3p": 4, "the rest": 34}, "shares_of_the_highest_filled_state_percent": {"Se 4p": 97, "the rest": 3}, "shares_of_the_lowest_empty_state_percent": {"Ba 5d": 46, "Se 4p": 9, "Al 3p": 1, "the rest": 44}}, "ground_state": {"method": "r²SCAN+rVV10", "program": "our DFT code", "energy_above_hull_meV_per_atom": 0, "magnetic_order": "none"}, "notes_on_the_results": {"notes": ["Part of Al 3p lies far down, among the s bands, which pull its lower mark down to −12.4 eV, and can pull its centre too, which comes out at −5.40 eV, so neither is given as a value.", "The highest energy at which Ba 5p holds most of the states is −12.03 eV, with no empty range between that and the next filled states."]}, "run_times": {"this_property": ["Our DFT code, r²SCAN+rVV10 single point with density of states, 2 runs (14 atoms, 75 k-points, 500-point k-mesh for the density of states): 29 to 32 s each on 16 vCPUs (AMD EPYC).", "Of these, the runs added for the analysis of the shells (methods run: r²SCAN+rVV10) used 7.7 vCPU-minutes.", "Of these, the runs added for the analysis of the band edges (methods run: r²SCAN+rVV10) used 8.5 vCPU-minutes.", "A calculation may also rest on runs that weren't added for it."]}}